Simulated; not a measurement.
{"material": "amorphous SiO₂/largely crystalline HfO₂ with an oxide layer of 75% Li and 25% Ca", "family": "dipole layers between amorphous silica and largely crystalline hafnia", "design": {"dopant": "Li", "codopant": "Ca", "share": 25}, "added_cations_1e14_per_cm2": {"Ca": 1.81, "Li": 5.44}, "method": "Learned potentials made this structure. NEP89 quenched the two films, and PET-MAD relaxed them, and then, with every mass set to 25 u, melted the middle of the stack at 5000 K, held it at 3200 K for 4.5 ps, cooled it to 1400 K in 9 ps and then to 100 K, and relaxed it. r²SCAN at 500 eV (PAW, Γ point, dipole correction) then relaxed it for up to 12 steps, towards 0.12 eV/Å. Atoms tagged 0 stayed where the potentials put them, and those tagged 2 moved as one body. The undoped stacks' and crystalline oxides' values were calculated beforehand in the DFT code, with the same PAW files. A threshold shift is the vacuum step of a blank, which is the same stack with a layer of HfO₂, less this stack's.", "check_against_measurements": "This method missed its check: for six elements, differences between mean shifts were 0.32 V off, where 0.25 was allowed and predicting no change gives 0.44. That supports a large change's direction, and not its size. The other quantities are unchecked. No measured shift was compared for Ca. No measured shift was compared for Li.", "limits": "There is no silicon channel, gate metal or fixed charge, and the layer was put at the interface by hand. The potentials have no explicit long-range electrostatics. PET-MAD's energies favour large dipoles more than r²SCAN's do, so it probably exaggerates differences between layers. The slab's free faces can set its gap. The melt's height is fixed by an assumed volume for each oxide, which the added thickness mostly repeats.", "note": "This is one small glass. Its step scatters from glass to glass by 0.6 to 1.2 V, depending on the layer, so only the mean of many is a prediction. A state's shares are as the DFT code divides it among the atoms, and another division would give other shares.", "zero_of_the_shifts": "The blank only adds HfO₂ to HfO₂, which should shift nothing, yet its vacuum step lies 0.26 ± 0.05 V from that of the stack with no layer, for an unknown cause. So the zero of these shifts is unsure by about that much, and those from the blank were mostly more negative than the measured ones.", "threshold_shift_of_all_cells_V": {"mean": -0.872, "standard_error": 0.086, "cells": 127, "mean_from_the_stack_with_no_layer": -0.613}, "r2SCAN": {"vacuum_step_hafnia_less_silica_eV": -1.784, "slab_gap_eV": 3.019, "highest_filled_state_shares": {"Si": 0.05, "O": 0.93, "Hf": 0.0, "Li": 0.02, "Ca": 0.0}, "lowest_empty_state_shares": {"Si": 0.0, "O": 0.39, "Hf": 0.61, "Li": 0.0, "Ca": 0.0}, "threshold_shift_V": -0.237, "largest_force_left_eV_per_angstrom": 0.084, "dopants": {"Ca": {"effective_coordination_number": 5.88, "oxygen_bond_angstrom": 2.384, "share_of_its_oxygens_on_Si": 0.58, "share_of_its_oxygens_on_Hf": 0.67}, "Li": {"effective_coordination_number": 2.99, "oxygen_bond_angstrom": 2.007, "share_of_its_oxygens_on_Si": 0.71, "share_of_its_oxygens_on_Hf": 0.35}}, "Si_O_Si_bridges": 42, "oxygens_on_one_Si": 12, "O_O_bonds": 0}, "structure_from_the_learned_potentials": {"cell_angstrom": [10.5, 10.5, 28.0], "elements": "Si O O Si O O Si O O O O O O O O O O O Si Si O Si O O O O Si Si O O Si O O Si Si O Si O Si Si O O O O Si Si O O O O O O O Si Si O O O Si Si Si O O Si O O O Si O O O Si O Hf Hf O Hf O O O Hf O O Hf O O O O O O Hf Hf Hf O O O O Hf O Hf Hf O O Hf Hf O O Hf O Hf Hf O Hf O Hf O Hf O O O O O Hf O O Hf O O O Hf O O O O O O O O O O O Hf O Hf O Li Li Li Li O Li Ca Li O Ca O O", "tags": "1101100101110010011011110110010001000101000001111001001000110110100010101112221221122122211212112222111212211222211211112211221211212112212211121111111111111", "positions_angstrom": [[4.295, 10.15, 11.804], [3.306, 6.538, 10.099], [6.627, 9.704, 5.619], [10.227, 0.045, 11.967], [7.556, 3.564, 13.267], [6.718, 4.893, 7.813], [4.509, 2.993, 8.526], [5.912, 2.884, 9.26], [7.6, 8.615, 7.911], [10.48, 9.19, 12.779], [6.808, 2.046, 11.384], [6.499, 7.569, 10.241], [5.556, 5.339, 5.476], [1.045, 4.351, 6.136], [4.133, 9.856, 10.168], [8.348, 3.036, 8.476], [1.243, 9.675, 5.75], [7.446, 4.482, 10.549], [1.826, 6.355, 10.9], [0.204, 8.68, 6.526], [3.755, 9.053, 12.912], [7.177, 0.478, 11.471], [3.468, 1.002, 12.066], [1.067, 7.746, 10.476], [4.457, 6.346, 7.595], [7.397, 10.186, 10.045], [3.112, 8.955, 14.431], [7.862, 9.688, 6.696], [9.864, 2.401, 6.439], [0.925, 5.136, 10.27], [4.021, 10.445, 8.636], [7.293, 3.114, 6.028], [2.915, 6.08, 5.503], [0.78, 3.503, 10.091], [3.371, 5.82, 8.658], [4.822, 3.277, 6.946], [7.117, 3.914, 9.057], [8.655, 0.454, 12.163], [1.555, 5.878, 6.392], [6.695, 3.617, 11.855], [3.652, 4.265, 9.076], [3.831, 10.454, 5.515], [1.917, 5.953, 7.973], [3.85, 1.557, 8.725], [6.113, 4.17, 6.474], [2.203, 2.02, 12.19], [5.31, 4.366, 12.02], [9.196, 5.618, 13.142], [5.883, 10.289, 12.177], [1.891, 1.73, 6.368], [5.171, 9.845, 7.654], [0.812, 1.148, 12.508], [8.015, 0.734, 7.184], [0.844, 2.901, 6.873], [8.649, 4.478, 14.102], [9.223, 9.119, 6.018], [2.683, 10.059, 7.8], [0.941, 3.118, 8.486], [0.014, 8.704, 9.726], [7.502, 8.563, 9.568], [2.395, 0.167, 6.313], [2.169, 6.012, 12.401], [7.864, 4.7, 15.559], [8.362, 2.306, 7.005], [10.496, 10.229, 10.367], [4.749, 7.971, 5.596], [0.517, 7.113, 6.135], [4.431, 6.442, 5.981], [9.044, 8.051, 9.991], [0.293, 8.938, 8.133], [9.962, 2.901, 10.681], [5.069, 9.499, 6.055], [10.452, 7.405, 18.878], [6.558, 2.148, 18.293], [9.212, 0.46, 17.091], [3.781, 9.172, 20.705], [4.898, 7.423, 20.994], [6.263, 0.42, 22.466], [10.44, 3.936, 18.818], [3.78, 5.677, 20.705], [4.896, 0.422, 20.991], [10.255, 5.658, 16.952], [5.31, 2.485, 16.749], [7.562, 9.166, 22.094], [3.781, 2.174, 20.703], [0.163, 9.171, 16.953], [9.031, 5.669, 20.706], [6.308, 2.166, 20.508], [8.706, 0.416, 22.516], [2.636, 5.535, 16.74], [9.326, 7.558, 17.08], [2.313, 9.17, 22.098], [1.212, 5.619, 18.379], [3.457, 3.924, 22.518], [5.197, 5.573, 16.861], [5.163, 3.89, 18.908], [8.706, 3.914, 22.515], [4.896, 3.925, 20.991], [8.711, 7.418, 22.522], [7.558, 2.165, 22.092], [0.308, 9.156, 14.712], [7.984, 9.24, 16.904], [2.4, 3.029, 13.412], [2.31, 2.172, 22.093], [3.912, 7.165, 16.987], [1.014, 3.923, 22.467], [9.033, 9.166, 20.705], [1.377, 9.291, 18.526], [2.099, 2.812, 10.792], [10.15, 7.418, 20.997], [10.146, 3.917, 20.992], [1.062, 9.161, 20.514], [7.561, 5.667, 22.094], [10.442, 0.408, 18.871], [6.664, 9.308, 18.459], [3.462, 7.425, 22.524], [1.407, 2.167, 18.403], [7.698, 7.162, 18.275], [2.435, 7.57, 18.265], [5.287, 0.308, 18.622], [6.309, 9.164, 20.51], [6.269, 7.418, 22.468], [3.861, 3.88, 17.258], [2.485, 0.381, 18.369], [6.264, 3.921, 22.466], [2.31, 5.673, 22.097], [4.213, 8.595, 15.628], [1.058, 2.166, 20.51], [7.685, 4.034, 18.286], [9.243, 3.81, 16.873], [6.309, 5.668, 20.509], [2.482, 3.952, 18.771], [1.059, 5.666, 20.512], [2.611, 2.427, 16.721], [0.002, 2.163, 16.973], [3.457, 0.424, 22.516], [9.03, 2.165, 20.702], [2.196, 10.256, 14.814], [1.019, 7.417, 22.473], [1.015, 0.422, 22.467], [7.776, 0.484, 18.717], [6.486, 5.61, 18.423], [5.154, 7.581, 18.632], [10.147, 0.417, 20.992], [7.952, 2.059, 16.71], [9.176, 1.628, 9.753], [3.474, 4.444, 12.546], [6.701, 3.002, 15.369], [5.355, 6.324, 10.999], [9.968, 3.725, 14.817], [3.898, 0.88, 17.157], [0.77, 5.86, 14.149], [8.726, 6.084, 11.368], [9.828, 0.333, 15.168], [1.086, 1.937, 14.896], [1.983, 7.787, 14.645], [9.712, 7.554, 15.151]]}, "structure_after_r2SCAN": {"cell_angstrom": [10.5, 10.5, 28.0], "elements": "Si O O Si O O Si O O O O O O O O O O O Si Si O Si O O O O Si Si O O Si O O Si Si O Si O Si Si O O O O Si Si O O O O O O O Si Si O O O Si Si Si O O Si O O O Si O O O Si O Hf Hf O Hf O O O Hf O O Hf O O O O O O Hf Hf Hf O O O O Hf O Hf Hf O O Hf Hf O O Hf O Hf Hf O Hf O Hf O Hf O O O O O Hf O O Hf O O O Hf O O O O O O O O O O O Hf O Hf O Li Li Li Li O Li Ca Li O Ca O O", "tags": "1101100101110010011011110110010001000101000001111001001000110110100010101112221221122122211212112222111212211222211211112211221211212112212211121111111111111", "positions_angstrom": [[4.387, 10.26, 11.766], [3.324, 6.564, 10.093], [6.627, 9.704, 5.619], [10.315, 0.205, 11.846], [7.451, 3.786, 13.225], [6.718, 4.893, 7.813], [4.509, 2.993, 8.526], [5.915, 2.879, 9.258], [7.6, 8.615, 7.911], [10.611, 9.338, 12.636], [6.785, 2.141, 11.434], [6.628, 7.62, 10.329], [5.556, 5.339, 5.476], [1.045, 4.351, 6.136], [4.162, 9.872, 10.169], [8.348, 3.036, 8.476], [1.243, 9.675, 5.75], [7.424, 4.542, 10.514], [1.832, 6.432, 10.886], [0.204, 8.68, 6.526], [3.806, 9.224, 12.908], [7.227, 0.592, 11.407], [3.62, 1.149, 12.012], [1.105, 7.825, 10.441], [4.457, 6.346, 7.595], [7.382, 10.291, 9.974], [3.264, 9.308, 14.449], [7.862, 9.688, 6.696], [9.864, 2.401, 6.439], [0.984, 5.179, 10.27], [4.021, 10.445, 8.636], [7.293, 3.114, 6.028], [2.915, 6.08, 5.503], [0.82, 3.554, 10.083], [3.371, 5.82, 8.658], [4.822, 3.277, 6.946], [7.117, 3.914, 9.057], [8.733, 0.566, 12.031], [1.555, 5.878, 6.392], [6.636, 3.739, 11.796], [3.652, 4.265, 9.076], [3.831, 10.454, 5.515], [1.917, 5.953, 7.973], [3.85, 1.557, 8.725], [6.113, 4.17, 6.474], [2.33, 2.128, 12.123], [5.253, 4.502, 11.921], [9.005, 5.955, 12.954], [5.974, 10.342, 12.134], [1.891, 1.73, 6.368], [5.171, 9.845, 7.654], [0.927, 1.26, 12.426], [8.015, 0.734, 7.184], [0.844, 2.901, 6.873], [8.499, 4.834, 13.942], [9.223, 9.119, 6.018], [2.683, 10.059, 7.8], [0.941, 3.118, 8.486], [0.052, 8.795, 9.719], [7.53, 8.663, 9.565], [2.395, 0.167, 6.313], [2.135, 6.186, 12.419], [7.729, 5.112, 15.391], [8.362, 2.306, 7.005], [10.585, 10.365, 10.254], [4.749, 7.971, 5.596], [0.517, 7.113, 6.135], [4.431, 6.442, 5.981], [9.07, 8.214, 10.039], [0.293, 8.938, 8.133], [10.024, 2.928, 10.697], [5.069, 9.499, 6.055], [10.259, 7.694, 18.551], [6.358, 2.426, 17.955], [9.026, 0.728, 16.798], [3.605, 9.451, 20.366], [4.722, 7.702, 20.654], [6.087, 0.699, 22.127], [10.246, 4.212, 18.507], [3.603, 5.956, 20.366], [4.72, 0.701, 20.652], [10.097, 5.936, 16.664], [5.14, 2.775, 16.399], [7.386, 9.445, 21.755], [3.605, 2.453, 20.364], [-0.008, 9.468, 16.698], [8.855, 5.948, 20.366], [6.131, 2.445, 20.168], [8.53, 0.695, 22.177], [2.381, 5.746, 16.386], [9.16, 7.831, 16.771], [2.137, 9.449, 21.759], [1.055, 5.891, 18.057], [3.281, 4.203, 22.178], [4.948, 5.86, 16.497], [4.956, 4.166, 18.563], [8.53, 4.194, 22.176], [4.719, 4.204, 20.652], [8.534, 7.697, 22.183], [7.382, 2.444, 21.753], [0.378, 9.477, 14.571], [7.826, 9.504, 16.574], [2.474, 3.168, 13.321], [2.134, 2.452, 21.754], [3.645, 7.427, 16.582], [0.838, 4.202, 22.128], [8.856, 9.445, 20.365], [1.24, 9.553, 18.225], [2.173, 2.874, 10.717], [9.974, 7.697, 20.658], [9.97, 4.196, 20.653], [0.885, 9.44, 20.175], [7.385, 5.946, 21.755], [10.269, 0.681, 18.554], [6.392, 9.567, 18.064], [3.286, 7.704, 22.185], [1.242, 2.417, 18.084], [7.5, 7.407, 17.89], [2.256, 7.798, 17.961], [5.083, 0.61, 18.316], [6.133, 9.443, 20.171], [6.093, 7.697, 22.128], [3.659, 4.141, 16.92], [2.319, 0.645, 18.045], [6.088, 4.2, 22.126], [2.134, 5.952, 21.758], [4.388, 9.117, 15.649], [0.881, 2.445, 20.17], [7.471, 4.305, 18.016], [9.059, 4.097, 16.675], [6.132, 5.947, 20.17], [2.294, 4.214, 18.451], [0.882, 5.946, 20.172], [2.422, 2.678, 16.406], [-0.186, 2.434, 16.687], [3.28, 0.703, 22.177], [8.854, 2.444, 20.362], [2.242, 10.544, 14.72], [0.843, 7.696, 22.133], [0.839, 0.701, 22.128], [7.561, 0.732, 18.355], [6.25, 5.905, 18.062], [4.955, 7.801, 18.333], [9.97, 0.696, 20.653], [7.788, 2.35, 16.396], [9.401, 1.673, 9.617], [3.452, 4.621, 12.512], [6.55, 3.266, 15.068], [5.328, 6.41, 10.939], [9.827, 4.075, 14.616], [3.677, 1.105, 16.692], [0.641, 6.128, 14.085], [8.331, 6.631, 11.292], [9.771, 0.564, 14.874], [0.878, 2.301, 14.637], [2.282, 8.034, 14.872], [9.8, 7.843, 14.89]]}, "run_times": ["melt and quench of 2 cells with the learned potential PET-MAD, 64 runs (157 atoms): 1,968 to 5,883 s each on 4 vCPUs (AMD EPYC, Intel Xeon).", "r²SCAN relaxation, 127 runs (157 atoms): 94 to 970 s each on 16 vCPUs (AMD EPYC, Intel Xeon).", "HSE06 single point, 4 runs (157 atoms): 369 to 795 s each on 16 vCPUs (AMD EPYC, Intel Xeon)."]}